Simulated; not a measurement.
{"formula": "Rh5Ir7", "space_group": "C2/m", "property": "plasma frequency and Fermi velocity", "method": {"name": "r²SCAN", "program": "The DFT code and BoltzTraP2 26.3.1", "known_error": "In our tests on 28 metals, its plasma frequencies missed the measured ones by 13% in the median and were mostly too high, most of all in the magnets Fe and FeSn, at 1.7 and 2.6 times the measured."}, "notes": ["BoltzTraP2 interpolated the bands from 14994 irreducible k-points. The sums over the Fermi surface are at 300 K, without spin–orbit coupling. The plasma frequency is Drude's, unscreened. All electrons are taken to have one mean free path λ, which isn't calculated. Correlations that make electrons heavier are left out."], "values": {"plasma_frequency_eV": 6.64, "rms_fermi_velocity_1e5_m_per_s": 4.79, "resistivity_times_mean_free_path_1e-16_ohm_m2": 5.74, "lowest_plasma_frequency_eV": 5.86, "highest_plasma_frequency_eV": 7.56, "resistivity_times_mean_free_path_along_best_axis_1e-16_ohm_m2": 4.57, "resistivity_times_mean_free_path_along_worst_axis_1e-16_ohm_m2": 7.5}, "structure": {"cell": {"a": 14.072, "b": 2.707, "c": 9.991, "beta": 117.91}, "sites": [["Rh", "2a", 0, 0, 0], ["Rh", "4i", 0.166, 0, 0.4978], ["Rh", "4i", 0.3049, 0, 0.2501], ["Ir", "2d", 0, 0.5, 0.5], ["Ir", "4i", 0.0263, 0, 0.7496], ["Ir", "4i", 0.3324, 0, 0], ["Ir", "4i", 0.3617, 0, 0.7509]], "relaxed_in": "r²SCAN", "starting_structure": "a calculated one from the Alexandria database"}, "ground_state": {"method": "r²SCAN", "program": "dft", "energy_above_hull_meV_per_atom": 32, "magnetic_order": "none"}, "notes_on_the_results": {"notes": ["The plasma frequency is 7.56 eV along b, 6.39 at 9° from the normal to the ab plane and 5.86 at 9° from a, with a root mean square of 6.64. On their own k-mesh, these sums have 1.03 states per eV and atom at the Fermi level.", "The resistivity times λ is 4.57 × 10⁻¹⁶ Ω m² along b, 5.87 at 3° from the normal to the ab plane and 7.50 at 3° from a, with a harmonic mean of 5.74."]}, "run_times": {"this_property": ["r²SCAN single point with band energies, 43 runs (12 atoms, 300 k-points): from 14 s (bands at 320 k-points) to 66 s (bands at 750 k-points) on 16 vCPUs, summing to 28 min.", "BoltzTraP2, band interpolation and Boltzmann transport, 4 runs (12 atoms, 21 bands): from 6 s (119 irreducible k-points) to 37 s (2,561 irreducible k-points) on 4 vCPUs (AMD EPYC), summing to 64 s.", "BoltzTraP2, band interpolation and Boltzmann transport, 2 runs (12 atoms, 21 bands): 2.3 min (7,280 irreducible k-points) and 11 min (14,994 irreducible k-points) on 32 vCPUs (Intel Xeon).", "Together these used 15 vCPU-hours."]}}